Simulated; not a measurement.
{"formula": "SrGa2S4", "space_group": "Fddd", "property": "Bader charges", "method": {"name": "r²SCAN, with Bader's analysis of the density", "program": "our DFT code", "known_error": "In our tests on over 100 crystals, our DFT code's and VASP's mean charges of an element differed by 0.01 e in the median, and by about 0.3 e at most, in perchlorates, where our DFT code's match a calculation with all the electrons."}, "notes": ["A Bader charge is not an oxidation state: in a salt it's usually smaller, and in an alloy it also counts how the atoms share the space.", "Our own script averages the atoms' charges, and gives any maximum of the density on a bond between two like atoms of a non-metal or metalloid to those atoms.", "The remaining notes are on the crystal's structure and ground state.", "The gap in r²SCAN is typically 20 to 30% too narrow, by our tests."], "structure": {"origin_choice": 2, "cell": {"a": 12.257, "b": 20.592, "c": 21.041}, "sites": [["Sr", "8a", 0.125, 0.125, 0.125], ["Sr", "8b", 0.125, 0.125, 0.625], ["Sr", "16g", 0.125, 0.125, 0.3733], ["Ga", "32h", 0.0858, 0.3037, 0.2498], ["Ga", "32h", 0.1235, 0.2627, 0.7505], ["S", "32h", 0.0011, 0, 0.9182], ["S", "32h", 0.0012, 0.2503, 0.6685], ["S", "32h", 0.0062, 0.3451, 0.499], ["S", "32h", 0.0149, 0.0773, 0.751]], "relaxed_in": "r²SCAN", "starting_structure": "a calculated one from the Materials Project"}, "values": {"mean_charges_e": {"Sr": 1.59, "Ga": 1.32, "S": -1.06}, "mean_basin_volumes_Å3": {"Sr": 19.4, "Ga": 12.4, "S": 30.0}}, "ground_state": {"method": "r²SCAN", "program": "our DFT code", "energy_above_hull_meV_per_atom": 0, "magnetic_order": "none"}, "run_times": {"this_property": ["Our DFT code, r²SCAN single point with Bader charges (56 atoms, 32 k-points): 57 s on 16 vCPUs (AMD EPYC)."]}}